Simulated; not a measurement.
{"formula": "PdPt3Te8", "space_group": "C2/m", "property": "one free layer's structure and bands, and the energy to peel it off the crystal", "method": {"name": "r²SCAN+rVV10, with HSE06 for the gap that is marked so", "program": "dft", "known_error": "In our tests its exfoliation energies lay within the wide scatter of measurements for three crystals and 35% under the one measurement for a fourth, the gaps of 11 monolayers were on average a fifth narrower than tunnelling spectra give on a substrate (which itself narrows them), and the ionisation energies of three dichalcogenides were within 0.15 eV of the usual values on a substrate, so that with the narrow gaps their affinities came out 0.4 to 0.6 eV too large, while wide-gap BN's ionisation energy was 1.5 eV too small. Those tests were all without HSE06."}, "notes": ["Energies are for each Å² that the layer has in the crystal.", "The layer's other figures leave out spin–orbit coupling.", "The shortest contact between the crystal's layers is Te–Te.", "The layer was relaxed with about 14 Å of vacuum between its images, keeping its symmetry, and wasn't tested for distortions or unstable vibrations. Its cell is converged to about 0.3% by its stress, with any steps made between relaxations in fixed cells.", "The space group and the ground state are the bulk crystal's, as are the sizes of the errors in the later notes, though their warnings about the method hold for the layer too."], "caution": "Some of these results are doubtful; see the notes after them.", "structure": {"free_layer": {"layer_group_in_its_standard_setting": "p-3m1", "cell": {"a": 7.917, "b": 7.917, "gamma": 120.0}, "columns": ["element", "x", "y", "height_Å"], "atoms": [["Pd", 0.0, 0.0, 0.0], ["Pt", 0.0, 0.5, 0.0], ["Pt", 0.5, 0.0, 0.0], ["Pt", 0.5, 0.5, 0.0], ["Te", 0.3333, 0.6667, -1.407], ["Te", 0.3342, 0.1671, -1.405], ["Te", 0.8329, 0.1671, -1.405], ["Te", 0.8329, 0.6658, -1.405], ["Te", 0.1671, 0.3342, 1.405], ["Te", 0.1671, 0.8329, 1.405], ["Te", 0.6658, 0.8329, 1.405], ["Te", 0.6667, 0.3333, 1.407]], "relaxed_in": "r²SCAN+rVV10"}, "bulk_crystal": {"cell": {"a": 10.484, "b": 8.088, "c": 8.743, "beta": 126.67}, "sites": [["Pd", "2a", 0, 0, 0], ["Pt", "2b", 0, 0.5, 0], ["Pt", "4f", 0.25, 0.25, 0.5], ["Te", "4i", 0.0355, 0, 0.3398], ["Te", "4i", 0.4615, 0, 0.6654], ["Te", "8j", 0.2122, 0.2501, 0.1669]], "relaxed_in": "r²SCAN+rVV10", "starting_structure": "a calculated one from the Alexandria database"}}, "values": {"exfoliation_energy_meV_per_Å2": 29.9, "exfoliation_energy_meV_per_atom": 142, "layer_band_gap_eV": 0.4, "layer_gap_is_direct": false, "layer_least_direct_gap_eV": 0.93, "layer_valence_top_at": "Γ", "layer_conduction_bottom_at": "M", "layer_band_gap_hse06_eV": 0.6, "layer_band_gap_with_spin_orbit_eV": 0.0, "layer_ionisation_energy_eV": 4.86, "layer_electron_affinity_eV": 4.46, "layer_magnetic_order": "none", "layer_thickness_between_outermost_nuclei_Å": 2.81, "layer_strain_when_freed_percent": {"least": -2.2, "greatest": -2.1}, "layer_spacing_in_the_crystal_Å": 5.24, "shortest_contact_between_layers_Å": 3.3}, "ground_state": {"method": "r²SCAN+rVV10", "program": "dft", "energy_above_hull_meV_per_atom": 1, "magnetic_order": "none"}, "notes_on_the_results": {"notes": ["Where the edges lie is less sure than the gap, since other valleys may come close.", "In HSE06, by the DFT code, at the same positions and without spin–orbit coupling, the layer's gap is 0.60 eV, indirect by 0.58 eV. The crystal's gap in HSE06 is zero.", "In the DFT code's r²SCAN+rVV10, the layer's gap is none, or under 0.05 eV, with spin–orbit coupling and 0.40 eV without. The coupling may have inverted the bands, which wasn't tested."]}, "run_times": {"this_property": ["r²SCAN+rVV10 single point, 12 runs (12 atoms): from 16 s (49 k-points, cell with vacuum) to 57 s (637 k-points) on 16 vCPUs, summing to 7.5 min.", "r²SCAN+rVV10 single point, 2 runs (12 atoms, cell with vacuum): 15 s (16 k-points) and 17 s (36 k-points) on 4 vCPUs (AMD EPYC).", "r²SCAN+rVV10 relaxation in a fixed cell, 5 runs (12 atoms, 49 k-points, cell with vacuum): from 13 s to 20 s (both of those: 4 steps) on 16 vCPUs, summing to 80 s.", "r²SCAN+rVV10 single point with band energies, 6 runs (12 atoms, 16 k-points, cell with vacuum): from 16 s (bands at 36 k-points) to 24 s (bands at 43 k-points) on 16 vCPUs (AMD EPYC), summing to 1.9 min.", "HSE06 single point with band energies (12 atoms, 18 k-points, bands at 3 k-points, cell with vacuum): 31 s on 32 vCPUs (AMD EPYC).", "HSE06 single point with band energies (12 atoms, 48 k-points, bands at 10 k-points): 39 s on 16 vCPUs (AMD EPYC).", "HSE06 single point (12 atoms, 18 k-points, cell with vacuum): 21 s on 32 vCPUs (AMD EPYC).", "HSE06 single point (12 atoms, 48 k-points): 24 s on 16 vCPUs (AMD EPYC).", "r²SCAN+rVV10+SOC single point with band energies (12 atoms, 36 k-points, bands at 10 k-points, cell with vacuum): 28 s on 16 vCPUs (AMD EPYC).", "Together these used 3.8 vCPU-hours."]}}